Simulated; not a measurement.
{"formula": "Ca2MnSbO6", "space_group": "P-1", "property": "band gap", "method": {"name": "HSE06, without phonons or spin–orbit coupling, but for the values that name the coupling", "program": "dft", "known_error": "In our tests on 44 magnetic insulators of 3d metals, HSE06 missed the measured gap, mostly an edge of absorption, by 0.7 eV on average, and was usually too wide."}, "notes": ["The least direct gap is taken within one spin.", "HSE06's band edges were sought on its k-mesh, at points where the ground state's bands lie at or near their edges, and where its own levels pointed to a narrower gap. So a place that symmetry doesn't fix is usually taken from those bands, and is only rough.", "That is with the moments along c, and is only an estimate, since a magnet's band edges may be other states in the two methods.", "Coordinates of k are in the reciprocal axes of the conventional cell.", "The remaining notes are on the crystal's structure and ground state.", "r²SCAN+U can choose the wrong magnetic order, or give one to a crystal that really has none.", "With a U, an order of the d orbitals can distort a crystal far more than it really does."], "caution": "The crystal's structure or ground state is in some doubt; see the notes after the results.", "structure": {"cell": {"a": 5.502, "b": 5.645, "c": 7.571, "alpha": 89.55, "beta": 89.61, "gamma": 85.87}, "sites": [["Ca", "2i", 0.0019, 0.5518, 0.2499], ["Ca", "2i", 0.484, 0.0515, 0.2489], ["Mn", "1a", 0, 0, 0], ["Mn", "1h", 0.5, 0.5, 0.5], ["Sb", "1b", 0, 0, 0.5], ["Sb", "1e", 0.5, 0.5, 0], ["O", "2i", 0.0932, 0.0289, 0.7539], ["O", "2i", 0.1835, 0.2775, 0.451], ["O", "2i", 0.2188, 0.3148, 0.0437], ["O", "2i", 0.2967, 0.8024, 0.0467], ["O", "2i", 0.3032, 0.7926, 0.4496], ["O", "2i", 0.4086, 0.5342, 0.7453]], "relaxed_in": "r²SCAN+U (U = 1.7 eV on Mn)", "starting_structure": "a calculated one from the Alexandria database"}, "values": {"band_gap_eV": 2.38, "gap_type": "indirect", "valence_top_at": "Γ", "conduction_bottom_at": "near k = (0.24, 0.22, 0.02)", "least_direct_gap_eV": 2.48, "least_direct_gap_at": "Γ", "band_gap_with_spin_orbit_eV": 2.38, "sizes_of_the_largest_moments_within_atomic_spheres_μB": {"Mn": 3.35}}, "ground_state": {"method": "r²SCAN+U", "program": "dft", "energy_above_hull_meV_per_atom": 1, "band_gap_eV": 1.12, "band_gap_with_spin_orbit_eV": 1.12, "magnetic_order": "ferromagnetic", "kind_of_order_is_decided_in_this_method": false}, "notes_on_the_results": {"notes": ["Both edges belong to the majority spin.", "Spin–orbit coupling doesn't change the gap in r²SCAN+U on this structure, and so is taken not to change HSE06's.", "The remaining notes are on the crystal's structure and ground state.", "The crystal's relaxation began in space group P2_1/c with 20 atoms in the primitive cell, and didn't keep that symmetry.", "The magnetic order is undecided, since an order that lay near or below parallel spins in rougher runs has no final run on this structure.", "The gap depends on the magnetic order: on the k-points of the final runs in r²SCAN+U, an order with opposed spins at +1.0 meV per Mn has a gap about 0.5 eV wider than the given order's."]}, "run_times": {"this_property": ["HSE06 single point with band energies (20 atoms, 32 k-points, bands at 1 k-point, spin-polarised): 49 s on 16 vCPUs (AMD EPYC)."]}}